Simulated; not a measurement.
{"formula": "Ca4AuIn3", "space_group": "P4/mmm", "property": "optical response and colour of a metal", "method": {"name": "r²SCAN", "program": "dft", "known_error": "In our tests on 21 metals, its reflectance near 633 nm missed the measured one by 4 percentage points in the median, but by 19 to 28 in copper, TiN and AuAl₂, and in an earlier test by 38 in VN."}, "notes": ["The spectrum is that of independent particles, without local fields or spin–orbit coupling. The free electrons' damping isn't calculated, but taken as 0.1 eV. The transitions between bands are smeared by 0.1 eV, and their lifetimes, which would smooth peaks and dips, are left out.", "A reflectance is a flat surface's at normal incidence, and the colour is that of its mirror reflection in daylight. They and ε are means over polarisations. The film is free-standing and has that mean ε, and the sunlight is AM1.5G. The sphere is far smaller than the wavelength, and a value for a range is a mean over photon energy.", "The lowest plasmon is taken as the first energy at which ε₁ rises through zero with an ε₂ under 2, or under 5 if that zero is sharp. The strongest peak of energy loss can lie far higher. Over 8 eV ε₁ often grazes zero, so the plasmon can be many eV wide, and another zero could have counted. Its energy hasn't been tested against measurement."], "values": {"unscreened_plasma_energy_of_free_electrons_eV": 5.65, "least_unscreened_plasma_energy_over_polarisations_eV": 5.09, "polarisation_of_plasmon_and_onset": "across c", "lowest_plasmon_eV": 10.8, "interband_onset_eV": null, "reflectance_percent": {"450 nm": 52, "550 nm": 56, "633 nm": 66, "650 nm": 68}, "permittivity_at_633_nm": {"ε1": -8.4, "ε2": 8.6}, "interband_ε2": {"0.5 eV": 61, "0.75 eV": 24, "1 eV": 13, "1.25 eV": 13, "1.5 eV": 14, "2 eV": 8.0, "3 eV": 7.2, "5 eV": 4.0}, "plasmonic_quality_−ε1/ε2_at_633_nm": 0.98, "colour_CIELAB": {"L*": 80, "a*": 5, "b*": 5, "C*": 7}, "sunlight_absorbed_by_an_opaque_piece_percent": 30, "daylight_through_a_10_nm_film_percent": 42, "width_of_hyperbolic_range_eV": 0.0, "absorption_of_a_small_sphere_in_water_um2_per_um3": {"400 to 700 nm": 30, "700 to 1350 nm": 5.3}, "mean_interband_ε2_from_800_to_2500_nm": 22}, "structure": {"cell": {"a": 3.72, "c": 15.599}, "sites": [["Ca", "2g", 0, 0, 0.1116], ["Ca", "2g", 0, 0, 0.3727], ["Au", "1c", 0.5, 0.5, 0], ["In", "1d", 0.5, 0.5, 0.5], ["In", "2h", 0.5, 0.5, 0.244]], "relaxed_in": "r²SCAN", "starting_structure": "a calculated one from the Alexandria database"}, "ground_state": {"method": "r²SCAN", "program": "dft", "energy_above_hull_meV_per_atom": 23, "magnetic_order": "none"}, "notes_on_the_results": {"notes": ["The free electrons' plasma energy is 5.65 eV (5.9 across c and 5.1 along c). The plasmon is given for light polarised across c, where the crystal conducts best. With the transitions between bands, the lowest plasmon lies at 10.80 eV, where that polarisation's ε₁ rises through zero and ε₂, with the free electrons' part, is 0.47.", "Up to 8 eV, the mean ε₂ of the transitions between bands has a local peak of 3.4 at 7.3 eV. For light polarised across c, the ε₂ of the transitions between bands is already over 1 at 0.3 eV, the lowest energy that is looked at, so no onset is given. A clear window, in which it stays under 1 just above the plasmon, is looked for only where the plasmon lies under 5 eV.", "At 633 nm, depending on the polarisation, it reflects 69% across c and 60% along c, a contrast of 9 points.", "The absorption of a small sphere of it in water has no strong, clear peak between 0.5 and 5 eV, but rises to 116 μm² per μm³ by 5 eV. The sphere's plasmon needs ε₁ near −3.5 and a small ε₂."]}, "run_times": {"this_property": ["r²SCAN single point with independent-particle optics (8 atoms, 256 k-points, 128-point k-mesh for the optics, 133 bands, k·p interpolation between the k-points): 55 s on 4 vCPUs (AMD EPYC)."]}}